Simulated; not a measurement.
{"formula": "Ca10Pt7Si3", "space_group": "P6_3/mcm", "property": "surface energy and work function", "of": {"face": "(1 0 -1 1)", "terminations": ["Ca, with Pt at 1.05 Å, Ca at 1.21 Å, Ca at 1.42 Å and Ca at 1.76 Å beneath it as cut", "CaPt, with Ca at 0.33 Å, PtSi at 0.98 Å, Pt at 1.38 Å, Ca at 1.54 Å and Ca at 1.76 Å beneath it as cut"]}, "method": {"name": "r²SCAN on a slab", "program": "dft", "known_error": "In our r²SCAN tests, work functions were 0.2 eV too low on average and up to 0.7 (37 faces of 16 crystals), and five elements' mean surface energies within 21% of measurement; compounds' are untested."}, "notes": ["The surface stress is rough: in our test on one face of a metal, it went from 0.8 to 1.9 N/m with the mesh and the thickness.", "The cut isn't flat, but goes round some atoms.", "The cut breaks 17.4 Ca–Pt (2.98 to 3.39 Å), 11.6 Ca–Ca (3.46 to 3.84 Å), 8.0 Ca–Si (3.11 to 3.15 Å) and 2.2 Pt–Si (2.37 to 2.50 Å) bonds per nm², for the two new faces together.", "The slab's two sides differ, so its energy and stress are their means, and any pair of numbers is in the order of the terminations.", "The slab is bare and stoichiometric. A learned potential (PET-OMat) chose its cut and starting positions, from which r²SCAN relaxed it, with its middle held. A reconstruction may have been missed, and no other thickness was tried.", "The values leave out spin–orbit coupling."], "values": {"mean_surface_energy_J_per_m2": 1.08, "work_function_eV": [2.81, 3.18], "mean_tensile_surface_stress_averaged_over_directions_N_per_m": 0.6, "outer_atoms_move_out_from_slab_middle_A": [{"Ca": -0.13}, {"Ca": -0.11, "Pt": -0.48}]}, "structure": {"cell": {"a": 8.754, "c": 13.852}, "sites": [["Ca", "4c", "1/3", "2/3", 0.25], ["Ca", "4d", "1/3", "2/3", 0], ["Ca", "12k", 0.2592, 0, 0.1071], ["Pt", "2a", 0, 0, 0.25], ["Pt", "12k", 0.4078, 0, 0.5977], ["Si", "6g", 0.7145, 0, 0.25]], "relaxed_in": "r²SCAN", "starting_structure": "a measured one from the Crystallography Open Database", "slab": {"atoms": 80, "thickness_A": 13.3, "surface_cell": {"a": 8.75, "b": 16.39, "gamma": 74.5}}}, "ground_state": {"method": "r²SCAN", "program": "dft", "energy_above_hull_meV_per_atom": 0, "magnetic_order": "none"}, "notes_on_the_results": {"notes": ["Another cut of this face gives 1.03 J/m²."]}, "run_times": {"this_property": ["The learned potential PET-OMat, first guess at the structure, which DFT may not use (40 atoms): 12 s on 4 vCPUs (AMD EPYC).", "The learned potential PET-OMat, screening and relaxations of candidate slabs, 4 runs: from 70 s (at most 112 atoms, 1 face) to 6.5 min (at most 168 atoms, 9 faces) on 16 vCPUs, summing to 11 min.", "r²SCAN relaxation in a fixed cell, 5 runs (cell with vacuum): from 45 s (40 atoms, 25 k-points, 4 steps) to 9.2 min (80 atoms, 15 k-points, 5 steps) on 16 vCPUs (Intel Xeon), summing to 22 min.", "r²SCAN single point, 8 runs: from 34 s (40 atoms, 49 k-points, cell with vacuum) to 6.9 min (80 atoms, 28 k-points, cell with vacuum) on 16 vCPUs (Intel Xeon), summing to 25 min.", "Together these used 16 vCPU-hours.", "These runs were for 5 cuts of its faces together."]}}